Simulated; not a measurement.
{"formula": "ZrTi2Rh4As4", "space_group": "Pm", "property": "electric field gradients and quadrupole couplings", "method": {"name": "r²SCAN", "program": "dft", "known_error": "In our tests on 74 crystals, 83 quadrupole couplings of various elements lay typically 10% from the measured ones, and within 25% four times in five, though small ones can be far off."}, "notes": ["The gradients are for atoms at rest. Vzz is the tensor's principal value of largest size. A coupling is the size of eQVzz/h, for the isotope's tabulated quadrupole moment Q (Stone, IAEA, INDC(NDS)-0833, 2021). A site's number counts its element's sites in the structure's order."], "caution": "Some of these results are doubtful; see the notes after them.", "structure": {"cell": {"a": 6.256, "b": 3.934, "c": 7.389, "beta": 90.68}, "sites": [["Zr", "1a", 0, 0, 0], ["Ti", "1b", 0.0681, 0.5, 0.6281], ["Ti", "1b", 0.5547, 0.5, 0.486], ["Rh", "1a", 0.3611, 0, 0.7414], ["Rh", "1a", 0.8771, 0, 0.3728], ["Rh", "1b", 0.1644, 0.5, 0.2592], ["Rh", "1b", 0.6851, 0.5, 0.8612], ["As", "1a", 0.2822, 0, 0.4159], ["As", "1a", 0.7626, 0, 0.6812], ["As", "1b", 0.3068, 0.5, 0.9429], ["As", "1b", 0.7579, 0.5, 0.1906]], "relaxed_in": "r²SCAN", "starting_structure": "a calculated one from the Open Quantum Materials Database"}, "values": {"sites": {"Zr": {"Vzz_1e21_V_per_m2": -6.04, "asymmetry": 0.72, "isotope": "91Zr", "quadrupole_coupling_size_MHz": 25.7, "highest_NQR_line_MHz": 7.12}, "Ti1": {"Vzz_1e21_V_per_m2": -3.03, "asymmetry": 0.01, "isotope": "49Ti", "quadrupole_coupling_size_MHz": 18.1, "highest_NQR_line_MHz": 3.88}, "Ti2": {"Vzz_1e21_V_per_m2": -3.16, "asymmetry": 0.15, "isotope": "49Ti", "quadrupole_coupling_size_MHz": 18.9, "highest_NQR_line_MHz": 4.03}, "Rh1": {"Vzz_1e21_V_per_m2": 2.06, "asymmetry": 0.47}, "Rh2": {"Vzz_1e21_V_per_m2": 4.33, "asymmetry": 0.52}, "Rh3": {"Vzz_1e21_V_per_m2": 4.63, "asymmetry": 0.32}, "Rh4": {"Vzz_1e21_V_per_m2": -4.97, "asymmetry": 0.61}, "As1": {"Vzz_1e21_V_per_m2": -7.6, "asymmetry": 0.98, "isotope": "75As", "quadrupole_coupling_size_MHz": 57.1, "highest_NQR_line_MHz": 32.8}, "As2": {"Vzz_1e21_V_per_m2": -3.73, "asymmetry": 0.58, "Vzz_axis": "at 26° to its shortest bond (to Rh)", "isotope": "75As", "quadrupole_coupling_size_MHz": 28.1, "highest_NQR_line_MHz": 14.8}, "As3": {"Vzz_1e21_V_per_m2": -3.75, "asymmetry": 0.97, "isotope": "75As", "quadrupole_coupling_size_MHz": 28.2, "highest_NQR_line_MHz": 16.2}, "As4": {"Vzz_1e21_V_per_m2": -12.1, "asymmetry": 0.48, "Vzz_axis": "towards a neighbouring Ti", "isotope": "75As", "quadrupole_coupling_size_MHz": 91.2, "highest_NQR_line_MHz": 47.3}}}, "ground_state": {"method": "r²SCAN", "program": "dft", "energy_above_hull_meV_per_atom": 108, "magnetic_order": "none"}, "notes_on_the_results": {"notes": ["By Löwdin's projections, As1's p orbital along the axis of Vzz holds 1.29 electrons, and the two across it 1.21 each on average; As3's p orbital along the axis of Vzz holds 1.26 electrons, and the two across it 1.21 each on average; As4's p orbital along the axis of Vzz holds 1.31 electrons, and the two across it 1.17 each on average. These counts move charge from anions to cations, so they compare only between sites with like neighbours, and to about 0.03 electron. In our tests an imbalance of under 0.2 electron followed the gradient poorly.", "At Zr, Ti1, Ti2, Rh1, Rh2, Rh3 and Rh4, a coarser mesh of k-points may change the gradient by up to a quarter, or by 0.04 × 10²¹ V/m² where it is small.", "Where the asymmetry is near 1, Vzz's sign and axis say little."]}, "run_times": {"this_property": ["r²SCAN single point with electric field gradients, 2 runs (11 atoms): 13 s (480 k-points) and 58 s (960 k-points) on 16 vCPUs.", "r²SCAN single point (11 atoms, 480 k-points): 31 s on 16 vCPUs (Intel Xeon).", "Together these used 27 vCPU-minutes."]}}